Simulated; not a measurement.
{"formula": "SrCu7O12", "space_group": "Im-3", "property": "magnetic moments under pressure", "method": {"name": "r²SCAN, from cells of slightly less and more volume with the shape and atoms relaxed, at 0 K", "program": "dft", "known_error": "In our tests of r²SCAN on three strongly magnetic metals, the net moment's fall with pressure was within 12% of the measured one in two of them, but three times too small in YFe₂, and in 29 crystals whose d ln m/d ln V was 1 or more, another meta-GGA found no magnetic order in half, and typically differed by a factor of two in the rest."}, "notes": ["The remaining notes are on the crystal's structure and ground state.", "Without a U, r²SCAN can turn an insulating oxide or halide with moments into a metal.", "r²SCAN can give a metal moments that are too large, or that the real one lacks, and can choose the wrong order."], "values": {"log_moment_slope_with_log_volume": 1.41, "hydrostatic_bulk_modulus_GPa": 192}, "structure": {"cell": {"a": 7.259}, "sites": [["Sr", "2a", 0, 0, 0], ["Cu", "6b", 0, 0.5, 0.5], ["Cu", "8c", 0.25, 0.25, 0.25], ["O", "24g", 0, 0.1752, 0.3157]], "relaxed_in": "r²SCAN", "starting_structure": "a calculated one from the Alexandria database"}, "ground_state": {"method": "r²SCAN", "program": "dft", "energy_above_hull_meV_per_atom": 58, "magnetic_order": "antiferromagnetic"}, "notes_on_the_results": {"notes": ["With 2% less and more volume (steps of 0.02 in ln V), and the shape and atoms relaxed, in the same magnetic order, the pressure changes by +4.03 and −3.66 GPa, which is a bulk modulus of 192 GPa.", "The integral of the spin density's size, which is 0.16 μB per atom, changes by −2.73% when squeezed and by +2.90% when stretched, so d ln m/d ln V is 1.41."]}, "run_times": {"this_property": ["r²SCAN relaxation in a fixed cell, 3 runs (40 atoms, 250 k-points, spin-polarised, 3 steps): 49 to 75 s each on 16 vCPUs (AMD EPYC), summing to 2.9 min."]}}